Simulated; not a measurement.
{"formula": "Fe3RhPd2", "space_group": "Cmmm", "property": "magnetocrystalline anisotropy and orbital moments", "method": {"name": "r²SCAN with spin–orbit coupling, in the projected form, by second variation, summed by tetrahedra", "program": "dft", "known_error": "On 20 ferromagnetic metals in our tests, given their measured structures and orders, it had the measured easy direction for 16 and the anisotropy constant within a factor of two for 10, but another order can reverse its sign. r²SCAN has no unique form for spins that can tilt. On 60 random magnets with small cells, in the DFT code but with smearing, older PAW data and coarser k-meshes, the spin–orbit part in its multicollinear form, which we trust less, differed from the projected form's by a median of 21%, and had the other sign for 6. In the projected form, second variation came within 10% of self-consistent runs for 56 of the 58 of those that had both."}, "notes": ["The anisotropy field is 2K/M, the magnetic hardness is √(K/μ₀M²), and the bound on the energy product is for a coercivity as large as that field.", "The anisotropy is for 0 K, and includes the dipolar energy. We haven't tested the orbital moments against measurements.", "An element's sites are numbered as they come in the structure.", "The remaining notes are on the crystal's structure and ground state.", "r²SCAN puts the magnetic metals Cr, Fe and Co too low in energy beside many of their compounds, so one that has been made can seem unstable, most of all where that element is among its competing phases.", "r²SCAN can give a metal moments that are too large, or that the real one lacks, and can choose the wrong order."], "caution": "The crystal's structure or ground state is in some doubt; see the notes after the results.", "values": {"anisotropy_constant_MJ_per_m3": 0.34, "anisotropy_energy_meV_per_magnetic_atom": 0.058, "easy_axis": "c", "hard_axis": "a", "direction_is_clear_of_the_k_point_error": true, "anisotropy_field_T": 0.53, "magnetic_hardness_parameter": 0.41, "bound_on_the_energy_product_kJ_per_m3": 456, "spin_magnetisation_T": 1.61, "orbital_moments_μB": {"spins along c": {"Fe1": 0.067, "Fe2": 0.063, "Rh": 0.059, "Pd": 0.033}, "spins along b": {"Fe1": 0.064, "Fe2": 0.061, "Rh": 0.056, "Pd": 0.035}}}, "structure": {"cell": {"a": 3.926, "b": 11.714, "c": 3.556}, "sites": [["Fe", "2a", 0, 0, 0], ["Fe", "4i", 0, 0.3374, 0], ["Rh", "2c", 0.5, 0, 0.5], ["Pd", "4j", 0, 0.1685, 0.5]], "relaxed_in": "r²SCAN", "starting_structure": "a calculated one from the Alexandria database"}, "ground_state": {"method": "r²SCAN", "program": "dft", "energy_above_hull_meV_per_atom": 59, "magnetic_order": "ferromagnetic"}, "notes_on_the_results": {"notes": ["Spin–orbit coupling is added to the collinear state by second variation. In r²SCAN the spin moments within atomic spheres are Fe1 3.32, Fe2 3.34, Rh 0.90, Pd 0.40 μB. The magnetic atoms are taken to be those of Fe1 and Fe2.", "The easiest direction is c. Spins along b cost 0.058 meV per magnetic atom more, and along a, the hardest, 0.084. The barrier between the first two is K = 0.340 MJ/m³, to within about 0.055 from the k-points and how they are summed.", "In meV per magnetic atom, the energy along b less that along c is made of +0.104 from spin–orbit coupling in second variation with smearing, −0.014 from removing the smearing and −0.031 from the dipolar fields between the atoms (without a sample's shape). Half the change in each element's spin–orbit energy is Fe −0.082, Rh +0.116, Pd +0.062. That splits what two elements cause together equally between them, and would add up to the first part if second order were exact.", "Orbital moments are means over a site's atoms, projected on orthogonalised (Löwdin) atomic orbitals, in second variation, and positive where parallel to the atom's spin.", "The dipolar part is summed over the spin density of the run without spin–orbit coupling. It leaves out each atom's field on itself, taking an atom to be all the points that lie nearest to it. With touching spheres as the atoms, it would be −0.030 meV per magnetic atom, in place of −0.031.", "In its projected form, r²SCAN sees the spin density only along the direction that is being tested, so a tilt of the spins away from that direction has no exchange field.", "The finest k-mesh has 5,280 points. The directions' energies are summed on it by tetrahedra, which have no smearing but converge more slowly with the k-mesh. The density, the spin and orbital moments and the elements' shares have a Gaussian smearing of 0.1 eV. The PAW data and the cutoff, of 561 eV, are the defaults of the DFT code.", "The remaining notes are on the crystal's structure and ground state.", "The ground state leaves out spin–orbit coupling, which is strong on Rh, and can change or remove the moments, and with them the order and any gap."]}, "run_times": {"this_property": ["r²SCAN single point (6 atoms, 660 k-points, spin-polarised): 35 s on 4 vCPUs (Intel Xeon).", "NumPy and SciPy, dipolar sum over the spin density: 4 s on 4 vCPUs (Intel Xeon).", "r²SCAN single point with force-theorem magnetic anisotropy, continued from the converged state (6 atoms, 660 k-points, 5,280-point k-mesh for the non-self-consistent bands, spin-polarised): 5.5 min on 4 vCPUs (Intel Xeon).", "Together these used 25 vCPU-minutes."]}}